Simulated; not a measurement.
{"formula": "Zr8Rh3Cu", "space_group": "P4/mmm", "property": "relaxed structure and formation energy", "method": {"name": "r²SCAN", "program": "dft", "known_error": "On alloys and other crystals with few anions or none in our tests, it missed measured formation enthalpies by 0.05 eV per atom and volumes by 1.5% on average. Its competing phases and elements may have used any of our builds. Put on one zero, their energies agreed within 0.13 meV per atom in nine of ten, but about one magnetic run in fifty ended in another state."}, "notes": ["A learned potential took the relaxation's first steps, and DFT finished it. No distortion of lower symmetry was looked for, except any that an order of spins or orbitals brings, so the crystal may be unstable against one.", "The hull is built from a list of measured and predicted phases of these elements, in the same method. Most of those were relaxed by a learned potential and then loosely by DFT, which in a few left the potential's cell as it was.", "In our tests the cohesive energies of 22 transition metals missed by 0.4 eV per atom on average, and a compound carries its elements' errors in proportion.", "The states at the Fermi level are averaged over about 0.1 eV.", "A label such as Zr1 counts that element's sites, in the structure's order.", "The formation energy is relative to ω-Zr (lower in r²SCAN than its usual form), fcc Rh and fcc Cu.", "Our list of phases has no other structure of this formula, so none was compared."], "structure": {"cell": {"a": 3.289, "c": 21.455}, "sites": [["Zr", "2g", 0, 0, 0.1714], ["Zr", "2g", 0, 0, 0.3242], ["Zr", "2h", 0.5, 0.5, 0.0764], ["Zr", "2h", 0.5, 0.5, 0.4212], ["Rh", "1a", 0, 0, 0], ["Rh", "2h", 0.5, 0.5, 0.2474], ["Cu", "1b", 0, 0, 0.5]], "relaxed_in": "r²SCAN", "before_relaxation": {"source": "a calculated one, made by putting other elements into a structure from the Materials Project or the Crystallography Open Database and relaxing it with the learned potential PET-OMat", "space_group": "P4/mmm", "cell": {"a": 3.302, "c": 21.428}, "sites": [["Zr", "2g", 0, 0, 0.1712], ["Zr", "2g", 0, 0, 0.3245], ["Zr", "2h", 0.5, 0.5, 0.0765], ["Zr", "2h", 0.5, 0.5, 0.4211], ["Rh", "1a", 0, 0, 0], ["Rh", "2h", 0.5, 0.5, 0.2481], ["Cu", "1b", 0, 0, 0.5]]}}, "values": {"formation_energy_eV_per_atom": -0.471, "energy_above_hull_meV_per_atom": 13, "cohesive_energy_eV_per_atom": 5.95, "band_gap_eV": 0.0, "states_at_fermi_level_per_eV_per_atom": 0.67, "unenhanced_sommerfeld_coefficient_mJ_per_K2_per_mol_of_atoms": 1.58, "density_g_per_cm3": 7.88, "volume_Å3_per_atom": 19.34, "magnetic_order": "none", "dimensions_of_bonding": 3, "is_polar": false, "nearest_neighbours_Å": {"Zr–Rh": 2.84, "Zr–Cu": 2.88}, "neighbours": {"Zr1, Zr2 and Zr3": "4 Rh at 2.84 to 2.85 Å and 9 Zr at 3.09 to 3.29 Å", "Zr4": "4 Cu at 2.88 Å and 9 Zr (4 at 3.12, 4 at 3.29 and 1 at 3.38 Å)", "Rh1 and Rh2": "8 Zr at 2.84 to 2.85 Å and 4 Rh at 3.29 Å", "Cu": "8 Zr at 2.88 Å and 4 Cu at 3.29 Å"}, "lowest_mixture_of_other_formulas": [{"formula": "Zr4RhCu", "space_group": "P4/nbm", "share_of_atoms": 0.5, "formation_energy_eV_per_atom": -0.377, "structure_is_from": "our own calculations"}, {"formula": "Zr2Rh", "space_group": "I4/mmm", "share_of_atoms": 0.5, "formation_energy_eV_per_atom": -0.591, "structure_is_by_analogy": true}], "energy_above_that_mixture_meV_per_atom": 13}, "notes_on_the_results": {"notes": ["The Zr₂Rh in the mixture lies 7 meV per atom below a measured form, which is in space group I4/mcm (COD 1524522).", "No lower state came from starting with parallel or opposed spins. The first, coarse run had moments, which died in the relaxation."]}, "run_times": {"relaxation_and_ground_state": ["The learned potential PET-MAD, first guess at the structure, which DFT may not use (12 atoms): 10 s on 4 vCPUs (Intel Xeon).", "r²SCAN single point, 8 runs (12 atoms): from 13 s (144 k-points, light settings) to 31 s (484 k-points) on 4 vCPUs (AMD EPYC), summing to 2.8 min.", "r²SCAN single point, 3 runs (24 atoms, spin-polarised, light settings): from 23 s to 25 s (both of those: 72 k-points) on 16 vCPUs (AMD EPYC), summing to 71 s.", "r²SCAN relaxation, 2 runs (12 atoms, 162 k-points, spin-polarised, 5 steps): 16 to 19 s each on 16 vCPUs (AMD EPYC).", "r²SCAN single point with band energies (12 atoms, 196 k-points, bands at 120 k-points): 12 s on 16 vCPUs (AMD EPYC).", "Together these used 43 vCPU-minutes."]}}